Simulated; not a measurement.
{"formula": "LaBN2", "space_group": "R-3c", "property": "effective masses", "method": {"name": "r²SCAN without spin–orbit coupling or phonons, as the bare bands' conductivity masses, averaged over each edge's carriers at 300 K", "program": "The DFT code and BoltzTraP2 26.3.1", "known_error": "In our tests against HSE06 with spin–orbit coupling, r²SCAN's mean masses were 8% off for the electrons of 12 semiconductors and 13% off for the holes of nine, which were mostly too light."}, "notes": ["A carrier's mass is the harmonic mean over directions.", "The distance to the next band is the least at one k-point, among the states within 0.1 eV of the edge.", "The remaining notes are on the crystal's structure and ground state.", "The gap in r²SCAN is typically 20 to 30% too narrow, by our tests."], "caution": "The crystal's structure or ground state is in some doubt; see the notes after the results.", "structure": {"cell": {"a": 12.264, "c": 7.205}, "sites": [["La", "18e", 0.4541, 0, 0.25], ["B", "18e", 0.1186, 0, 0.25], ["N", "18e", 0.2393, 0, 0.25], ["N", "18e", 0.8791, 0, 0.25]], "relaxed_in": "r²SCAN", "starting_structure": "a guess, made by putting other elements into another crystal's structure, and relaxing or resizing it with learned potentials"}, "values": {"electron_mass_mₑ": 0.9, "electron_masses_by_direction_mₑ": {"in the ab plane": 1.0, "along c": 0.72}, "electron_density_of_states_mass_mₑ": 1.5, "effective_density_of_conduction_states_at_300_K_per_cm3": 4.8e+19, "conduction_bottom_at": "Γ", "distance_to_the_next_conduction_band_eV": 0.0, "hole_mass_mₑ": 1.3, "hole_masses_by_direction_mₑ": {"in the ab plane": 1.7, "along c": 0.94}, "hole_density_of_states_mass_mₑ": 2.8, "effective_density_of_valence_states_at_300_K_per_cm3": 1.2e+20, "valence_top_at": "Γ", "distance_to_the_next_valence_band_eV": 0.0}, "ground_state": {"method": "r²SCAN", "program": "dft", "energy_above_hull_meV_per_atom": 16, "magnetic_order": "none"}, "notes_on_the_results": {"notes": ["Two bands meet at the conduction bottom, to within 5 meV.", "The remaining notes are on the crystal's structure and ground state.", "The crystal lies 16 meV per atom above another structure of this formula, a measured one (COD 1510926) in space group P-1."]}, "run_times": {"this_property": ["r²SCAN single point with band energies, 6 runs (24 atoms, 32 k-points): from 8 s (bands at 32 k-points) to 27 s (bands at 320 k-points) on 16 vCPUs (AMD EPYC), summing to 2.0 min.", "BoltzTraP2, band interpolation and Boltzmann transport (24 atoms, 7 bands, 691 irreducible k-points): 24 s on 4 vCPUs (AMD EPYC).", "Together these used 34 vCPU-minutes."]}}